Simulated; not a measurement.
{"formula": "Sr2Ag2IrO6", "space_group": "C2/m", "property": "Bader charges", "method": {"name": "r²SCAN, with Bader's analysis of the density", "program": "our DFT code", "known_error": "In our tests on over 100 crystals, our DFT code's and VASP's mean charges of an element differed by 0.01 e in the median, and by about 0.3 e at most, in perchlorates, where our DFT code's match a calculation with all the electrons."}, "notes": ["Sites are numbered by element in the order of the structure's list, and are given only where an element's atoms differ by 0.05 e or more.", "A Bader charge is not an oxidation state: in a salt it's usually smaller, and in an alloy it also counts how the atoms share the space.", "Our own script averages the atoms' charges, and gives any maximum of the density on a bond between two like atoms of a non-metal or metalloid to those atoms.", "The values leave out spin–orbit coupling.", "The remaining notes are on the crystal's structure and ground state.", "The magnetic orders were compared without spin–orbit coupling, which is strong on Ir, and can change which is lowest.", "r²SCAN can choose the wrong magnetic order, or give one to a crystal that really has none."], "caution": "The crystal's structure or ground state is in some doubt; see the notes after the results.", "structure": {"cell": {"a": 6.068, "b": 10.602, "c": 6.169, "beta": 94.2}, "sites": [["Ag", "4g", 0, 0.1373, 0], ["Sr", "4h", 0, 0.335, 0.5], ["Ir", "2c", 0, 0, 0.5], ["O", "4i", 0.2745, 0, 0.6667], ["O", "8j", 0.1184, 0.1361, 0.3233]], "relaxed_in": "r²SCAN", "starting_structure": "a calculated one from the Alexandria database"}, "values": {"mean_charges_e": {"Ag": 0.55, "Sr": 1.63, "Ir": 2.23, "O": -1.1}, "charges_of_unlike_sites_e": {"O1": -1.06, "O2": -1.12}, "mean_basin_volumes_Å3": {"Ag": 27.1, "Sr": 17.8, "Ir": 10.8, "O": 15.2}}, "ground_state": {"method": "r²SCAN", "program": "our DFT code", "energy_above_hull_meV_per_atom": 102, "magnetic_order": "antiferromagnetic"}, "notes_on_the_results": {"notes": ["The basins leave out 3% of the cell, where the density is under 0.001 electrons per bohr³.", "The remaining notes are on the crystal's structure and ground state.", "Without a U, the gap in r²SCAN of a compound with moments on an open d shell can be several times too narrow."]}, "run_times": {"this_property": ["Our DFT code, r²SCAN single point with Bader charges (22 atoms, 256 k-points, spin-polarised): 89 s on 16 vCPUs (AMD EPYC)."]}}